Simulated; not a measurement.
{"material": "amorphous SiO₂/largely crystalline HfO₂ with an oxide layer of 50% Pb and 50% Ti", "family": "dipole layers between amorphous silica and largely crystalline hafnia", "design": {"dopant": "Ti", "codopant": "Pb", "share": 50}, "added_cations_1e14_per_cm2": {"Pb": 3.63, "Ti": 3.63}, "method": "Learned potentials made this structure. NEP89 quenched the two films, and PET-MAD relaxed them, and then, with every mass set to 25 u, melted the middle of the stack at 5000 K, held it at 3200 K for 4.5 ps, cooled it to 1400 K in 9 ps and then to 100 K, and relaxed it. r²SCAN at 500 eV (PAW, Γ point, dipole correction) then relaxed it for up to 12 steps, towards 0.12 eV/Å. Atoms tagged 0 stayed where the potentials put them, and those tagged 2 moved as one body. The undoped stacks' and crystalline oxides' values were calculated beforehand in the DFT code, with the same PAW files. A threshold shift is the vacuum step of a blank, which is the same stack with a layer of HfO₂, less this stack's.", "check_against_measurements": "This method missed its check: for six elements, differences between mean shifts were 0.32 V off, where 0.25 was allowed and predicting no change gives 0.44. That supports a large change's direction, and not its size. The other quantities are unchecked. No measured shift was compared for Pb. Measured with Ti alone, in other stacks: about +0.25 V for 1 nm of its oxide (Maeng et al., Applied Physics Letters 96, 082905, 2010).", "limits": "There is no silicon channel, gate metal or fixed charge, and the layer was put at the interface by hand. The potentials have no explicit long-range electrostatics. PET-MAD's energies favour large dipoles more than r²SCAN's do, so it probably exaggerates differences between layers. The slab's free faces can set its gap. The melt's height is fixed by an assumed volume for each oxide, which the added thickness mostly repeats.", "note": "This is one small glass. Its step scatters from glass to glass by 0.6 to 1.2 V, depending on the layer, so only the mean of many is a prediction. A state's shares are as the DFT code divides it among the atoms, and another division would give other shares.", "zero_of_the_shifts": "The blank only adds HfO₂ to HfO₂, which should shift nothing, yet its vacuum step lies 0.26 ± 0.05 V from that of the stack with no layer, for an unknown cause. So the zero of these shifts is unsure by about that much, and those from the blank were mostly more negative than the measured ones.", "threshold_shift_of_all_cells_V": {"mean": -0.456, "standard_error": 0.061, "cells": 127, "mean_from_the_stack_with_no_layer": -0.196}, "r2SCAN": {"vacuum_step_hafnia_less_silica_eV": -1.435, "slab_gap_eV": 3.428, "highest_filled_state_shares": {"Si": 0.0, "O": 0.79, "Hf": 0.04, "Ti": 0.02, "Pb": 0.16}, "lowest_empty_state_shares": {"Si": 0.0, "O": 0.24, "Hf": 0.04, "Ti": 0.71, "Pb": 0.01}, "threshold_shift_V": 0.042, "largest_force_left_eV_per_angstrom": 0.09, "dopants": {"Pb": {"effective_coordination_number": 3.91, "oxygen_bond_angstrom": 2.395, "share_of_its_oxygens_on_Si": 0.35, "share_of_its_oxygens_on_Hf": 0.65}, "Ti": {"effective_coordination_number": 4.69, "oxygen_bond_angstrom": 1.905, "share_of_its_oxygens_on_Si": 0.19, "share_of_its_oxygens_on_Hf": 0.75}}, "Si_O_Si_bridges": 45, "oxygens_on_one_Si": 6, "O_O_bonds": 0}, "structure_from_the_learned_potentials": {"cell_angstrom": [10.5, 10.5, 29.0], "elements": "Si O O O O O O O O O Si Si O Si O O O O O Si O O Si Si Si O O Si O O O O O Si Si Si Si O O O Si O Si O O Si O Si O O O O O O O Si Si O O Si O Si Si O O Si O O O O O Si Hf Hf O Hf Hf O O O Hf O Hf O O O O O O O O O O O Hf Hf O O O O O O O O O O O Hf O O O Hf O Hf Hf O Hf O O Hf O Hf Hf O O Hf O O Hf O O Hf Hf O Hf O O O Hf O Hf O O Hf O O O Ti Pb O O Pb Pb O O O Pb O Ti O O Ti Ti O", "tags": "01001000000011111010000110011010001111010101011010101011001001100001111011121212221222222221112211222112122112121211121212221112211121211112122111111111111111111111", "positions_angstrom": [[1.001, 0.464, 6.115], [0.62, 9.295, 10.047], [0.733, 9.462, 5.488], [10.414, 1.648, 5.774], [2.6, 8.507, 11.524], [9.079, 9.995, 8.452], [3.467, 5.588, 7.327], [7.79, 6.24, 5.127], [2.524, 7.428, 5.502], [0.857, 7.606, 7.44], [3.625, 1.691, 6.579], [9.263, 5.832, 5.71], [8.019, 3.977, 17.198], [3.944, 9.33, 11.355], [9.408, 2.446, 12.297], [4.162, 4.844, 11.785], [6.963, 6.531, 11.598], [1.061, 4.887, 7.676], [7.011, 1.233, 16.553], [0.24, 6.236, 8.07], [2.949, 3.075, 7.065], [9.174, 3.035, 7.806], [0.988, 7.881, 5.837], [7.731, 5.121, 11.259], [2.841, 4.272, 11.098], [4.939, 6.402, 5.179], [7.831, 2.153, 5.749], [9.648, 2.41, 10.686], [0.121, 6.326, 9.657], [4.55, 7.909, 7.259], [4.896, 1.663, 10.269], [6.599, 3.22, 7.806], [0.977, 0.293, 7.721], [2.572, 4.368, 7.94], [8.121, 2.869, 13.229], [0.065, 10.435, 9.044], [0.124, 5.306, 10.918], [7.358, 8.908, 10.298], [10.41, 6.859, 5.117], [5.223, 8.453, 11.872], [3.802, 6.824, 6.294], [8.153, 2.324, 10.0], [9.294, 2.764, 6.183], [7.687, 4.771, 9.671], [5.089, 1.95, 5.911], [6.261, 7.787, 10.822], [2.914, 4.338, 9.484], [7.906, 3.385, 8.784], [10.363, 3.801, 10.264], [3.947, 0.714, 7.812], [3.691, 0.243, 12.142], [9.305, 6.053, 7.334], [10.49, 1.211, 10.042], [6.349, 5.993, 7.289], [1.547, 5.097, 11.644], [4.009, 1.786, 11.655], [7.565, 9.588, 8.783], [6.233, 4.165, 5.352], [0.569, 9.951, 12.723], [6.339, 5.727, 5.682], [6.504, 0.295, 8.557], [4.946, 0.516, 9.079], [1.0, 8.841, 11.593], [2.498, 0.951, 5.667], [7.126, 8.416, 7.764], [6.422, 2.822, 6.22], [9.533, 4.225, 5.457], [9.235, 5.473, 11.776], [5.564, 7.126, 9.543], [2.686, 2.653, 11.34], [4.356, 9.693, 9.821], [5.906, 7.376, 7.994], [2.255, 2.446, 19.887], [0.174, 0.047, 18.312], [0.721, 1.326, 19.645], [8.853, 7.009, 23.454], [3.478, 4.974, 18.102], [1.85, 8.264, 21.87], [2.338, 6.519, 18.501], [1.853, 0.289, 22.064], [3.602, 9.676, 22.354], [5.352, 8.264, 21.872], [6.808, 5.282, 18.397], [0.105, 5.86, 23.878], [3.602, 3.053, 23.825], [8.852, 5.537, 22.068], [0.102, 8.299, 23.826], [5.351, 3.013, 21.868], [7.098, 3.052, 23.824], [7.102, 8.302, 23.829], [3.604, 0.613, 23.878], [2.588, 10.066, 14.918], [3.6, 4.142, 20.202], [5.218, 0.098, 14.751], [3.602, 4.424, 22.354], [0.102, 9.674, 22.356], [8.752, 6.525, 14.638], [5.282, 3.898, 18.063], [0.103, 3.051, 23.823], [7.101, 0.612, 23.883], [1.853, 3.014, 21.869], [7.198, 9.392, 20.196], [2.059, 3.418, 18.202], [3.603, 5.862, 23.881], [7.716, 6.423, 16.954], [8.851, 8.264, 21.872], [5.354, 0.288, 22.064], [0.654, 0.203, 14.626], [6.734, 1.463, 19.531], [5.351, 5.538, 22.065], [0.01, 6.769, 19.958], [7.102, 9.675, 22.358], [3.618, 8.824, 20.088], [1.854, 7.009, 23.452], [5.444, 2.85, 19.796], [5.041, 6.433, 18.521], [7.314, 0.097, 18.361], [8.851, 0.288, 22.069], [5.734, 9.352, 18.057], [5.353, 1.76, 23.452], [7.279, 6.869, 19.66], [8.852, 1.76, 23.454], [5.352, 7.01, 23.454], [7.101, 5.863, 23.878], [3.868, 1.446, 19.506], [5.505, 8.122, 19.634], [9.323, 1.114, 15.137], [0.103, 0.612, 23.879], [1.853, 1.761, 23.452], [8.914, 9.068, 18.062], [0.068, 9.369, 20.191], [1.692, 7.93, 19.74], [7.101, 4.425, 22.353], [1.096, 1.024, 16.794], [0.103, 4.425, 22.353], [1.524, 9.01, 18.03], [6.886, 4.276, 20.175], [3.683, 1.947, 16.038], [8.961, 7.933, 19.864], [1.855, 5.539, 22.062], [8.82, 7.982, 16.172], [3.598, 8.303, 23.824], [8.851, 3.014, 21.87], [1.801, 2.96, 16.156], [10.247, 6.352, 16.679], [4.532, 2.319, 13.107], [10.488, 8.955, 15.545], [6.961, 0.406, 14.911], [1.707, 7.364, 16.213], [9.062, 1.25, 17.957], [2.893, 4.724, 16.18], [8.843, 7.959, 12.903], [5.061, 4.436, 13.687], [7.221, 1.559, 13.468], [7.187, 3.956, 12.276], [10.328, 3.572, 16.213], [3.646, 10.452, 17.504], [8.352, 3.662, 14.618], [8.85, 2.32, 16.443], [1.754, 1.96, 14.339], [0.285, 7.466, 12.02], [9.012, 5.14, 15.977], [3.611, 1.02, 14.495], [7.651, 9.225, 15.168]]}, "structure_after_r2SCAN": {"cell_angstrom": [10.5, 10.5, 29.0], "elements": "Si O O O O O O O O O Si Si O Si O O O O O Si O O Si Si Si O O Si O O O O O Si Si Si Si O O O Si O Si O O Si O Si O O O O O O O Si Si O O Si O Si Si O O Si O O O O O Si Hf Hf O Hf Hf O O O Hf O Hf O O O O O O O O O O O Hf Hf O O O O O O O O O O O Hf O O O Hf O Hf Hf O Hf O O Hf O Hf Hf O O Hf O O Hf O O Hf Hf O Hf O O O Hf O Hf O O Hf O O O Ti Pb O O Pb Pb O O O Pb O Ti O O Ti Ti O", "tags": "01001000000011111010000110011010001111010101011010101011001001100001111011121212221222222221112211222112122112121211121212221112211121211112122111111111111111111111", "positions_angstrom": [[1.001, 0.464, 6.115], [0.658, 9.245, 9.973], [0.733, 9.462, 5.488], [10.414, 1.648, 5.774], [2.694, 8.426, 11.402], [9.079, 9.995, 8.452], [3.467, 5.588, 7.327], [7.79, 6.24, 5.127], [2.524, 7.428, 5.502], [0.857, 7.606, 7.44], [3.625, 1.691, 6.579], [9.263, 5.832, 5.71], [8.599, 3.767, 17.081], [4.022, 9.281, 11.298], [9.61, 2.442, 12.222], [4.215, 4.795, 11.81], [6.974, 6.46, 11.594], [1.061, 4.887, 7.676], [7.453, 1.012, 16.431], [0.24, 6.236, 8.07], [2.949, 3.075, 7.065], [9.174, 3.035, 7.806], [0.988, 7.881, 5.837], [7.782, 5.073, 11.256], [2.897, 4.238, 11.107], [4.939, 6.402, 5.179], [7.831, 2.153, 5.749], [9.749, 2.437, 10.608], [0.156, 6.35, 9.647], [4.55, 7.909, 7.259], [4.924, 1.666, 10.212], [6.599, 3.22, 7.806], [0.977, 0.293, 7.721], [2.572, 4.368, 7.94], [8.338, 2.81, 13.171], [0.075, 10.413, 9.025], [0.196, 5.345, 10.918], [7.392, 8.872, 10.288], [10.41, 6.859, 5.117], [5.288, 8.426, 11.863], [3.802, 6.824, 6.294], [8.218, 2.332, 9.994], [9.294, 2.764, 6.183], [7.691, 4.763, 9.666], [5.089, 1.95, 5.911], [6.311, 7.738, 10.815], [2.926, 4.303, 9.487], [7.906, 3.385, 8.784], [10.421, 3.849, 10.203], [3.947, 0.714, 7.812], [3.792, 0.198, 12.085], [9.305, 6.053, 7.334], [10.559, 1.206, 9.993], [6.349, 5.993, 7.289], [1.596, 5.047, 11.662], [4.101, 1.761, 11.623], [7.565, 9.588, 8.783], [6.233, 4.165, 5.352], [0.733, 9.85, 12.607], [6.339, 5.727, 5.682], [6.504, 0.295, 8.557], [4.958, 0.509, 9.053], [1.096, 8.742, 11.476], [2.498, 0.951, 5.667], [7.126, 8.416, 7.764], [6.422, 2.822, 6.22], [9.533, 4.225, 5.457], [9.28, 5.478, 11.742], [5.585, 7.102, 9.542], [2.763, 2.621, 11.384], [4.42, 9.662, 9.776], [5.906, 7.376, 7.994], [2.805, 2.211, 19.631], [0.7, -0.207, 18.09], [1.315, 1.038, 19.42], [9.44, 6.686, 23.219], [4.066, 4.732, 17.86], [2.436, 7.94, 21.635], [2.968, 6.308, 18.229], [2.439, -0.034, 21.83], [4.188, 9.352, 22.119], [5.938, 7.94, 21.637], [7.397, 5.026, 18.273], [0.692, 5.536, 23.643], [4.188, 2.729, 23.59], [9.439, 5.214, 21.833], [0.689, 7.976, 23.592], [5.937, 2.69, 21.634], [7.684, 2.728, 23.589], [7.688, 7.979, 23.594], [4.19, 0.289, 23.643], [2.985, 9.838, 14.684], [4.186, 3.869, 19.96], [5.666, -0.17, 14.599], [4.189, 4.101, 22.118], [0.689, 9.351, 22.121], [9.038, 6.364, 14.533], [5.87, 3.648, 17.844], [0.689, 2.728, 23.588], [7.688, 0.289, 23.648], [2.439, 2.691, 21.634], [7.776, 9.098, 19.969], [2.573, 3.244, 17.985], [4.189, 5.538, 23.646], [8.508, 6.248, 17.038], [9.438, 7.94, 21.637], [5.94, -0.035, 21.829], [1.055, 0.072, 14.469], [7.25, 1.14, 19.385], [5.938, 5.215, 21.83], [0.584, 6.486, 19.636], [7.688, 9.351, 22.123], [4.194, 8.564, 19.861], [2.44, 6.686, 23.217], [6.001, 2.569, 19.559], [5.642, 6.177, 18.288], [7.864, -0.17, 18.176], [9.438, -0.036, 21.834], [6.307, 9.07, 17.837], [5.939, 1.436, 23.217], [7.805, 6.565, 19.608], [9.438, 1.437, 23.218], [5.938, 6.686, 23.219], [7.687, 5.54, 23.643], [4.402, 1.194, 19.232], [6.08, 7.843, 19.427], [9.713, 0.948, 14.941], [0.689, 0.289, 23.644], [2.44, 1.438, 23.217], [9.474, 8.84, 17.882], [0.631, 9.072, 19.963], [2.258, 7.669, 19.489], [7.687, 4.102, 22.118], [1.532, 0.853, 16.578], [0.69, 4.102, 22.118], [2.091, 8.789, 17.799], [7.479, 3.945, 19.964], [4.128, 1.669, 15.9], [9.513, 7.623, 19.627], [2.441, 5.216, 21.827], [9.403, 7.792, 16.004], [4.185, 7.98, 23.589], [9.438, 2.69, 21.635], [2.304, 2.75, 15.958], [10.898, 6.158, 16.246], [4.794, 2.21, 13.02], [11.031, 8.811, 15.434], [7.404, 0.223, 14.799], [2.326, 7.285, 15.903], [9.572, 1.013, 17.771], [3.509, 4.452, 15.918], [8.925, 7.81, 12.806], [5.158, 4.351, 13.717], [7.498, 1.465, 13.418], [7.344, 3.888, 12.289], [10.823, 3.376, 15.979], [4.238, 10.169, 17.341], [8.697, 3.536, 14.562], [9.367, 2.141, 16.292], [2.202, 1.771, 14.163], [0.402, 7.361, 11.921], [9.536, 4.96, 15.818], [4.065, 0.759, 14.337], [8.182, 9.055, 15.065]]}, "run_times": ["melt and quench of 2 cells with the learned potential PET-MAD, 64 runs (164 atoms): 3,334 to 6,077 s each on 4 vCPUs (AMD EPYC).", "r²SCAN relaxation, 127 runs (164 atoms): 115 to 1,108 s each on 16 vCPUs (AMD EPYC, Intel Xeon).", "HSE06 single point, 4 runs (164 atoms): 477 to 693 s each on 16 vCPUs (AMD EPYC)."]}